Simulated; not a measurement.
{"formula": "Cm2Cl5", "space_group": "C2/c", "property": "refractive index and optical absorption", "method": {"name": "r²SCAN by independent particles, moved to HSE06's gap, without excitons, local fields, phonons or spin–orbit coupling", "program": "dft"}, "notes": ["Coordinates of k are in the reciprocal axes of the conventional cell.", "The remaining notes are on the crystal's structure and ground state.", "Nearly all the compounds of Cm from which the hull is built are copies of like elements' compounds, so a missing competing phase is likelier than usual.", "With spin–orbit coupling a gap in r²SCAN is usually too narrow, so it needn't be nearer the real one than the gap without.", "r²SCAN can choose the wrong magnetic order, or give one to a crystal that really has none."], "caution": "Some of these results are doubtful; see the notes after them.", "values": {"refractive_index_at_589_nm": null, "onset_of_direct_absorption_at_1_per_μm_eV": null}, "structure": {"cell": {"a": 15.129, "b": 6.351, "c": 7.411, "beta": 97.95}, "sites": [["Cm", "8f", 0.1099, 0.2186, 0.0834], ["Cl", "4e", 0, 0.9177, 0.25], ["Cl", "8f", 0.0853, 0.3756, 0.4278], ["Cl", "8f", 0.2192, 0.0779, 0.8246]], "relaxed_in": "r²SCAN", "starting_structure": "a guess, made by putting other elements into another crystal's structure, with its cell estimated from like compounds, by learned potentials and a fit to DFT's volumes"}, "ground_state": {"method": "r²SCAN", "program": "dft", "energy_above_hull_meV_per_atom": 35, "magnetic_order": "ferromagnetic", "kind_of_order_is_decided_in_this_method": false}, "notes_on_the_results": {"notes": ["The unshifted direct gap is under 0.15 eV. The dipoles grow as one over that gap, and a shift doesn't shrink them, so the absorption near the edge can be far too high. So none of the figures in these notes is given as a value.", "Optical spectrum by independent particles, in the DFT code with r²SCAN, without excitons, local fields, phonons or spin–orbit coupling. Every transition is moved up by 0.38 eV, which makes the least direct gap 0.53 eV, as in HSE06. The band gap in HSE06 is 0.50 eV, and without phonons nothing is absorbed between the two.", "The transition across r²SCAN's least direct gap, at the zone-boundary point k = (0.5, 0.5, 0), is forbidden or nearly so: its Kane energy 2|p|²/m is under 0.01 eV. No transition at that point up to 3.0 eV higher has a mean Kane energy of 1 eV. But absorption is strong just above that gap, from transitions at other k-points, so this one doesn't describe the edge, which is given no Kane energy.", "Averaged over polarisations, absorption reaches 1 per μm (10⁴ cm⁻¹) at 0.53 eV, which is 0.03 eV above the band gap of 0.50 eV, and 10 per μm at 0.57 eV. At 589 nm (2.10 eV) it is 0.38 per μm.", "The polarisations' onsets lie close together: their spread, from where one reaches 1 per μm to where all do, is 0.05 eV.", "Up to 8 eV, the mean ε₂, smoothed by 0.1 eV, has a peak of 16 at 0.6 eV.", "With the ions held, the mean permittivity is 9.11 in the static limit, for a long-wave index of 3.02 and a birefringence of 1.316. At 589 nm the mean refractive index is 1.89 (1.80 at 28° from a, 1.86 along b and 2.00 at 20° from c), with a birefringence of 0.205. That photon's energy lies above the direct gap, so the index there is the real part of a complex one, and can change fast with the wavelength. The mean index rises by 0.1179 from 656 to 486 nm, for an Abbe number of 7.5, which doesn't count, since the crystal absorbs at or near those wavelengths.", "Sunlight (AM1.5G) offers 66.7 mA/cm² above the band gap of 0.50 eV, of which a film 500 nm thick on a mirror, with no reflection at its front, absorbs 46.6. With only the radiative loss of a perfect absorber with that gap, the film's efficiency would be 9.9%.", "The shift exceeds the gap that it corrects, so the strength of the absorption near the edge is uncertain. In a magnet one shift for all transitions is crude, and those within an ion's own shell, which colour many such crystals, are missing. With Cm, spin–orbit coupling could lower the edge by anything from almost nothing to about 1.2 eV, and no value from this spectrum is corrected for that. If p, d or f levels of Cm form a band edge, spin–orbit coupling mixes them, which can brighten a weak or forbidden transition, though not one that parity forbids. r²SCAN misplaces the f levels of Cm, so the transitions from or to them are unreliable.", "The remaining notes are on the crystal's structure and ground state.", "The magnetic order is undecided, since the lowest states are too close to rank with confidence.", "The gap depends on the order: in r²SCAN and on the same k-points, another state, with opposed spins and no net moment, has a gap that is 0.07 eV wider.", "In r²SCAN, a gap as narrow as this crystal's is often half the real one, or less."], "on_the_method": {"known_error": "Our tests don't cover a spectrum that fails its checks."}}, "run_times": {"this_property": ["HSE06 single point with band energies, with its SCF unconverged, 2 runs (14 atoms, 30 k-points, bands at 6 k-points, spin-polarised): 95 s to 4.7 min each on 16 vCPUs.", "PBEsol+U single point, 2 runs (14 atoms, 9 k-points, spin-polarised): 28 to 88 s each on 4 vCPUs (Intel Xeon).", "PBEsol+U search for the lowest filling of the orbitals (14 atoms, 9 k-points, spin-polarised, light settings): 6.9 min on 4 vCPUs (Intel Xeon).", "HSE06 single point with band energies, 2 runs (14 atoms, 30 k-points, spin-polarised): 20 min (bands at 6 k-points) and 39 min (bands at 7 k-points) on 16 vCPUs.", "r²SCAN single point with independent-particle optics, 2 runs (14 atoms, 144 k-points, spin-polarised): 3.4 min (1 k-point for the optics, 66 empty bands) and 12 min (113 empty bands, k·p interpolation between the k-points) on 16 vCPUs.", "Together these used 22 vCPU-hours."]}}